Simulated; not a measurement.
{"formula": "Ca2CeThP4", "space_group": "P2/m", "property": "orbital make-up of the electronic states", "method": {"name": "r²SCAN+rVV10, with Löwdin's projections of the states", "program": "our DFT code", "known_error": "In our tests on 61 crystals, our DFT code and VASP agreed within 0.05 eV on a centre and 1 point on a share nine times in ten, but another choice of orbitals often changes a share by 10 to 60% of itself, and typically moves a centre by 0.1 eV, or by 0.3 for an early metal's d and 0.7 for a metal's p."}, "notes": ["Our DFT code projects the states on free atoms' orbitals, made orthogonal by Löwdin's method, and our own script averages over energy, so counts and shares are approximate.", "A shell's centre is the mean energy of the middle 80% of its filled states, over all its element's atoms, and its marks are the means around their 10% and 90% points. Its count includes its share of the bonds, so a formally empty shell has one too.", "The shares of the highest filled and the lowest empty state are means over any states that are degenerate with them. Those within 0.3 eV can differ, since a flatter band nearby can outweigh that state.", "In reality the 5f states of Th are much changed by spin–orbit coupling and by correlation, which are left out, so their figures are only a rough guide.", "The rest of the states lies in shells that aren't named, such as most elements' outer s, or in no orbital, as between the atoms. Most metals' empty p shells aren't projected on, so their neighbours' counts and shares take in part of that weight.", "The empty d shell of Ca is projected on for the shares, and not for the counts.", "The d shells of Ca, Ce and Th are wide enough to take in part of the neighbours' states, so their weight in the filled states can be too high.", "The f shell of Th is empty in the free atom, so its count is mixed in from other states, and its weight in the filled states depends much on the projection.", "These states are calculated without spin–orbit coupling, which would split Ce 4f, Th 5f and Th 6d.", "The remaining notes are on the crystal's structure and ground state.", "r²SCAN leaves the 4f electron of trivalent Ce at the Fermi level, which can make an insulator a metal. A partly filled 4f shell has several states in r²SCAN, and a calculation can end in one that is up to 0.1 eV per atom above the lowest."], "caution": "The crystal's structure or ground state is in some doubt; see the notes after the results.", "structure": {"cell": {"a": 7.091, "b": 4.159, "c": 7.199, "beta": 109.8}, "sites": [["Ca", "1a", 0, 0, 0], ["Ca", "1f", 0, 0.5, 0.5], ["Ce", "1e", 0.5, 0.5, 0], ["Th", "1g", 0.5, 0, 0.5], ["P", "2m", 0.2653, 0, 0.7588], ["P", "2n", 0.2618, 0.5, 0.2504]], "relaxed_in": "r²SCAN+rVV10", "starting_structure": "a calculated one from the Alexandria database"}, "values": {"filled_shells": {"Ce 5d": {"electrons_per_atom": 2.3, "centre_eV": null, "lower_mark_eV": null, "upper_mark_eV": -0.8}, "Ce 4f": {"electrons_per_atom": 1.0, "centre_eV": -0.55, "lower_mark_eV": -1.5, "upper_mark_eV": -0.2}, "Th 6d": {"electrons_per_atom": 2.5, "centre_eV": null, "lower_mark_eV": null, "upper_mark_eV": -0.9}, "Th 5f": {"electrons_per_atom": 0.6, "centre_eV": -0.85, "lower_mark_eV": -4.2, "upper_mark_eV": -0.2}, "P 3p": {"electrons_per_atom": 4.1, "centre_eV": -1.29, "lower_mark_eV": -2.5, "upper_mark_eV": -0.4}}, "shares_within_0.3_eV_of_the_valence_band_top_percent": {"P 3p": 64, "Ce 4f": 16, "Th 5f": 7, "Ca 3d": 7, "Ce 5d": 2, "Th 6d": 2, "the rest": 2}, "shares_within_0.3_eV_of_the_conduction_band_bottom_percent": {"Ce 4f": 92, "Th 6d": 2, "Ca 3d": 2, "Ce 5d": 1, "P 3p": 1, "the rest": 1}, "shares_of_the_highest_filled_state_percent": {"P 3p": 58, "Ce 4f": 30, "Th 5f": 11, "the rest": 1}, "shares_of_the_lowest_empty_state_percent": {"Ce 4f": 87, "Th 6d": 8, "Ca 3d": 4, "P 3p": 1, "the rest": 1}}, "ground_state": {"method": "r²SCAN+rVV10", "program": "our DFT code", "energy_above_hull_meV_per_atom": 2, "magnetic_order": "none"}, "notes_on_the_results": {"notes": ["Part of Ce 5d lies far down, among the s bands, which pull its lower mark down to −8.7 eV, and can pull its centre too, which comes out at −2.38 eV, so neither is given as a value.", "Part of Th 6d lies far down, among the s bands, which pull its lower mark down to −8.8 eV, and can pull its centre too, which comes out at −2.56 eV, so neither is given as a value.", "Energies are from the valence-band top, and states are counted down to −12 eV, or −17 for Ce 5d, Th 6d and P 3p. A shell may have gaps between its marks, so its centre is a mean and needn't be a level. Weight in a distant band can pull a mark far out, and the centre too.", "The remaining notes are on the crystal's structure and ground state.", "At its size, the gap in r²SCAN+rVV10 is typically 20 to 40% too narrow, by our tests, and can be under half the real one.", "Its Ce comes out tetravalent, with no moment, which is doubtful in a compound without N, O, F or Cl: in our tests Ce was trivalent in all 30 such compounds that had a gap and a measured structure, though most of their formulas ask for that. So the real crystal, if it exists, may have moments on Ce, and then a narrower gap or none, whatever the method's usual error."]}, "run_times": {"this_property": ["Our DFT code, r²SCAN+rVV10 single point with density of states, 2 runs (8 atoms, 175 k-points, 936-point k-mesh for the density of states): 22 to 45 s each on 16 vCPUs.", "Of these, the runs added for the analysis of the shells (methods run: r²SCAN+rVV10) used 5.9 vCPU-minutes.", "Of these, the runs added for the analysis of the band edges (methods run: r²SCAN+rVV10) used 12 vCPU-minutes.", "A calculation may also rest on runs that weren't added for it."]}}